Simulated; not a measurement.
{"formula": "Sc3TiC2Se2", "space_group": "P3m1", "property": "electric field gradients and quadrupole couplings", "method": {"name": "r²SCAN", "program": "dft", "known_error": "In our tests on 74 crystals, 83 quadrupole couplings of various elements lay typically 10% from the measured ones, and within 25% four times in five, though small ones can be far off."}, "notes": ["The gradients are for atoms at rest. Vzz is the tensor's principal value of largest size. A coupling is the size of eQVzz/h, for the isotope's tabulated quadrupole moment Q (Stone, IAEA, INDC(NDS)-0833, 2021). A site's number counts its element's sites in the structure's order."], "values": {"sites": {"Sc1": {"Vzz_1e21_V_per_m2": 0.11, "asymmetry": 0.0, "Vzz_axis": "along c", "isotope": "45Sc", "quadrupole_coupling_size_MHz": 0.56, "highest_NQR_line_MHz": 0.12}, "Sc2": {"Vzz_1e21_V_per_m2": 0.14, "asymmetry": 0.0, "Vzz_axis": "along c", "isotope": "45Sc", "quadrupole_coupling_size_MHz": 0.768, "highest_NQR_line_MHz": 0.165}, "Sc3": {"Vzz_1e21_V_per_m2": 0.99, "asymmetry": 0.0, "Vzz_axis": "along c", "isotope": "45Sc", "quadrupole_coupling_size_MHz": 5.29, "highest_NQR_line_MHz": 1.13}, "Ti": {"Vzz_1e21_V_per_m2": 0.0}, "C1": {"Vzz_1e21_V_per_m2": 0.44, "asymmetry": 0.0}, "C2": {"Vzz_1e21_V_per_m2": 0.2, "asymmetry": 0.0}, "Se1": {"Vzz_1e21_V_per_m2": 3.65, "asymmetry": 0.0}, "Se2": {"Vzz_1e21_V_per_m2": 7.18, "asymmetry": 0.0}}}, "structure": {"cell": {"a": 3.436, "c": 12.16}, "sites": [["Sc", "1a", 0, 0, 0], ["Sc", "1a", 0, 0, 0.3076], ["Sc", "1b", "1/3", "2/3", 0.5068], ["Ti", "1b", "1/3", "2/3", 0.8096], ["C", "1c", "2/3", "1/3", 0.4093], ["C", "1c", "2/3", "1/3", 0.8955], ["Se", "1a", 0, 0, 0.6668], ["Se", "1b", "1/3", "2/3", 0.1529]], "relaxed_in": "r²SCAN", "starting_structure": "a calculated one from the Open Quantum Materials Database"}, "ground_state": {"method": "r²SCAN", "program": "dft", "energy_above_hull_meV_per_atom": 98, "magnetic_order": "none"}, "notes_on_the_results": {"notes": ["At Ti, Vzz is under 0.005 in size, and is counted as zero.", "At C1, C2, Se1 and Se2, a coarser mesh of k-points may change the gradient by up to a quarter, or by 0.04 × 10²¹ V/m² where it is small."]}, "run_times": {"this_property": ["r²SCAN single point with electric field gradients, 2 runs (8 atoms): 35 s (1,800 k-points) and 38 s (3,888 k-points) on 16 vCPUs (Intel Xeon)."]}}